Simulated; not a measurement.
{"formula": "NpTiS3", "space_group": "Pnma", "property": "electric field gradients and quadrupole couplings", "method": {"name": "r²SCAN", "program": "dft", "known_error": "In our tests on 74 crystals, none a known magnet or with a U, 83 quadrupole couplings lay typically 10% from the measured ones, but small ones can be far off, and in four salts with nearly degenerate d orbitals Fe's Mössbauer splittings were mostly 1.6 to 3 times too large."}, "notes": ["The gradients are for atoms at rest. Vzz is the tensor's principal value of largest size. A coupling is the size of eQVzz/h, for the isotope's tabulated quadrupole moment Q (Stone, IAEA, INDC(NDS)-0833, 2021). A site's number counts its element's sites in the structure's order.", "Spin–orbit coupling is left out, which can move the gradients at and beside Np. In our tests it moved some heavy elements' by next to nothing, and Bi's in Bi₂Se₃ by over half.", "The gradients are those of the magnetic state, whose order, uneven filling of the orbitals or slight distortion can give a site a gradient or an asymmetry that the structure's symmetry forbids. Where it makes a site's atoms differ, the largest is given. An NQR line leaves out the hyperfine field of that order, which would split it.", "The remaining notes are on the crystal's structure and ground state.", "A partly filled 5f shell has several states in r²SCAN, and a calculation can end in one that is up to 0.1 eV per atom above the lowest, with another gap and another ranking of the magnetic orders.", "The ground state's moments on neptunium are the spins alone, without the orbital moments that spin–orbit coupling brings. The real moments on neptunium, and their order, may be quite different, or they may vanish.", "r²SCAN puts the filled 5f levels of neptunium too high and the empty ones too low, which can close a gap.", "Without a U, r²SCAN can turn an insulating sulfide or selenide with moments into a metal, as r²SCAN did GaV₄S₈ in our tests, though most such metals had no gap in HSE06 either.", "r²SCAN can give a metal moments that are too large, or that the real one lacks, and can choose the wrong order."], "caution": "Some of these results are doubtful; see the notes after them.", "values": {"sites": {"Np": {"Vzz_1e21_V_per_m2": null}, "Ti": {"Vzz_1e21_V_per_m2": -3.82, "asymmetry": 0.33, "Vzz_axis": "towards a neighbouring S", "isotope": "49Ti", "quadrupole_coupling_size_MHz": 22.8, "highest_NQR_line_MHz": 4.83}, "S1": {"Vzz_1e21_V_per_m2": 3.0, "asymmetry": 0.04, "isotope": "33S", "quadrupole_coupling_size_MHz": 5.04, "highest_NQR_line_MHz": 2.52}, "S2": {"Vzz_1e21_V_per_m2": -3.31, "asymmetry": 0.35, "isotope": "33S", "quadrupole_coupling_size_MHz": 5.55, "highest_NQR_line_MHz": 2.83}, "S3": {"Vzz_1e21_V_per_m2": -0.46, "asymmetry": 0.62, "isotope": "33S", "quadrupole_coupling_size_MHz": 0.768, "highest_NQR_line_MHz": 0.408}}}, "structure": {"cell": {"a": 7.856, "b": 3.732, "c": 13.176}, "sites": [["Np", "4c", 0.0853, 0.25, 0.1724], ["Ti", "4c", 0.3532, 0.25, 0.9507], ["S", "4c", 0.1971, 0.25, 0.7882], ["S", "4c", 0.3397, 0.25, 0.508], ["S", "4c", 0.474, 0.25, 0.1161]], "relaxed_in": "r²SCAN", "starting_structure": "a calculated one from the Alexandria database"}, "ground_state": {"method": "r²SCAN", "program": "dft", "energy_above_hull_meV_per_atom": 31, "magnetic_order": "antiferromagnetic"}, "notes_on_the_results": {"notes": ["In 10²¹ V/m², Vzz comes out as −5.9 (asymmetry 0.56) at Np. That isn't given as a value, since the f shell may be partly filled, and this calculation can't be relied on for which of its orbitals are filled.", "At S1, S2 and S3, a coarser mesh of k-points may change the gradient by up to a quarter, or by 0.04 × 10²¹ V/m² where it is small."]}, "run_times": {"this_property": ["r²SCAN single point with electric field gradients, 2 runs (20 atoms, spin-polarised): 4.0 min (240 k-points) and 6.3 min (504 k-points) on 16 vCPUs (Intel Xeon)."]}}